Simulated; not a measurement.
{"material": "amorphous Si₅₂Al₄₈ oxynitride with 16% N", "family": "silicate glasses and oxynitrides", "design": {"base": "Si", "second": "Al", "second_percent": 48, "third": null, "third_percent": 0, "fourth": null, "fourth_percent": 0, "nitrogen": 16}, "nominal_atomic_percent": {"Al": 18.25, "N": 9.92, "O": 52.06, "Si": 19.77}, "method": "One cell of this glass, which learned potentials quenched from the melt and DFT then relaxed. One cell's values scatter about the glass's. Springs kept the hot anions from pairing. So fast a quench leaves more disorder than a real glass has, and the composition may really crystallise or unmix. VASP then calculated the cells in r²SCAN+rVV10 at one k-point, without spin. A cell counts as relaxed if no force is over 0.15 eV/Å. A learned potential proposes how the ions follow a strain or a field, and directions in which it slides are pinned. That can leave one cell's modulus a fifth too high. The moduli are Voigt's averages, an upper bound. Neighbours are counted within 1.32 times the cation's usual distance to its three nearest anions, and their means are over the cations. The mean bond length averages each kind of bond's median. The formation energy is from the elements' crystals and molecules, whose runs had their own cutoff and k-meshes, with no correction. The electrons' responses are plain r²SCAN's. The spectrum is of independent electrons on a finer mesh, with the empty bands raised by HSE06's shift. Tauc's line is fitted where α is 30,000 to 200,000 per cm, and no gap is given where it ends well below the cells' lowest transitions. The index is at 633 nm, from ε∞ in a finite field, with that spectrum's dispersion.", "check_against_measurements": {"summary": "Against measurements on dense films and bulk glasses of oxides and oxynitrides, this method's mean error, and its root-mean-square error in a change, were: density 1% low and 5% (45 cases); Young's modulus 18% low and 21% (29 cases); index 1% high and 3% (34 cases); dielectric constant κ 3% low and 37% (76 cases); Tauc gap 13% low and 23% (31 cases, and 1 with no value). Over amorphous materials of all sorts, they were 1% high and 2% for 50 bond lengths, and 1% high and 13% for 53 coordination numbers. No formation energy or thermal conductivity was compared.", "properties": {"density": {"bar": "met", "least_change_taken_as_resolved": "12%"}, "Young's modulus": {"bar": "missed, with an error in a change of 21% (23% among films), against a bar of 11% and 64% for predicting no change", "least_change_taken_as_resolved": "26%"}, "refractive index": {"bar": "missed, with an error in a change of 4.1% among films, against a bar of 3.5% and 19% for predicting no change", "least_change_taken_as_resolved": "7%"}, "dielectric constant κ": {"bar": "missed, with an error in a change of 37% (45% among films), against a bar of 15% and 90% for predicting no change", "least_change_taken_as_resolved": "45%"}, "Tauc gap": {"bar": "missed, with an error in a change of 23%, against a bar of 9% and 39% for predicting no change", "least_change_taken_as_resolved": "26%"}, "mean bond length": {"bar": "missed, with an error in a change of 2.7% among films, against a bar of 2% and 22% for predicting no change", "least_change_taken_as_resolved": "4%"}, "mean coordination number": {"bar": "missed, with an error in a change of 13% (15% among films), against a bar of 10% and 69% for predicting no change", "least_change_taken_as_resolved": "17%"}}}, "atoms_in_the_cell": {"Al": 18, "N": 10, "O": 52, "Si": 20}, "density_g_per_cm3": 2.952, "youngs_modulus_gpa": 137.712, "mean_coordination": 4.211, "mean_bond_length_angstrom": 1.738, "formation_energy_ev_per_atom": -2.708, "static_dielectric_constant": 7.325, "refractive_index": 1.692, "tauc_gap_ev": 5.959, "bulk_modulus_gpa": 99.456, "shear_modulus_gpa": 54.25, "electronic_dielectric_constant": 2.816, "hse06_gap_between_levels_at_gamma_ev": 4.996, "failures": [], "structure_from_the_learned_potential": {"cubic_cell_side_angstrom": 10.434, "positions_angstrom": {"Al": [[6.282, 9.849, 8.975], [0.306, 1.656, 3.585], [8.018, 5.212, 8.494], [10.297, 7.922, 1.886], [4.428, 10.431, 4.893], [7.259, 1.03, 4.306], [9.089, 6.403, 4.362], [10.361, 3.455, 8.759], [1.344, 10.239, 5.73], [9.889, 4.941, 0.932], [6.148, 4.563, 0.445], [5.403, 3.16, 3.046], [8.362, 8.092, 8.22], [6.78, 8.494, 3.405], [3.933, 9.619, 0.068], [3.067, 0.017, 7.921], [3.636, 5.682, 9.449], [1.109, 7.409, 4.57]], "N": [[1.229, 3.146, 4.362], [8.118, 7.914, 4.574], [3.837, 4.037, 3.288], [3.811, 3.091, 5.911], [1.043, 3.679, 7.108], [6.552, 2.922, 4.557], [8.571, 3.453, 8.498], [8.045, 0.958, 0.855], [7.989, 8.704, 9.968], [8.74, 2.13, 3.419]], "O": [[6.17, 2.919, 7.289], [1.269, 9.93, 7.537], [5.743, 10.125, 0.342], [6.954, 7.656, 1.871], [0.36, 8.115, 9.317], [0.023, 6.929, 3.291], [0.064, 6.151, 5.565], [1.426, 6.33, 7.666], [9.16, 8.974, 7.036], [4.452, 5.199, 0.543], [7.241, 5.905, 10.18], [6.91, 5.86, 7.329], [10.077, 0.048, 9.737], [0.045, 1.806, 1.731], [5.986, 4.628, 2.194], [5.75, 0.885, 5.622], [0.035, 5.057, 9.651], [5.141, 8.884, 4.299], [4.534, 9.856, 8.693], [6.285, 3.268, 9.782], [2.323, 9.983, 9.667], [9.237, 6.538, 8.347], [3.926, 7.907, 0.392], [9.298, 6.667, 1.009], [0.274, 8.947, 5.059], [2.05, 6.4, 10.044], [9.403, 9.354, 1.727], [2.932, 1.72, 8.057], [2.436, 5.261, 5.388], [6.593, 8.361, 7.819], [3.995, 1.2, 3.704], [0.924, 2.578, 9.86], [8.398, 0.072, 5.113], [1.557, 0.389, 3.512], [2.76, 7.812, 4.625], [2.87, 6.229, 2.159], [3.123, 10.225, 6.039], [2.533, 2.078, 1.608], [9.181, 3.354, 5.71], [0.906, 4.232, 1.542], [8.657, 3.707, 1.103], [0.284, 1.221, 5.654], [8.388, 4.955, 3.82], [3.509, 10.118, 1.69], [4.904, 7.039, 6.048], [7.133, 0.9, 8.613], [6.731, 10.309, 2.956], [1.436, 8.258, 1.393], [3.289, 4.314, 8.468], [4.701, 6.682, 8.584], [5.8, 1.994, 1.84], [4.947, 6.549, 3.439]], "Si": [[2.594, 7.267, 0.97], [7.113, 2.524, 8.592], [8.84, 2.212, 1.688], [0.53, 6.527, 9.013], [5.731, 6.957, 7.429], [0.86, 9.639, 9.092], [1.231, 2.761, 0.978], [2.828, 3.804, 4.584], [6.469, 0.619, 1.451], [0.308, 2.845, 5.759], [4.314, 5.397, 2.346], [7.755, 7.289, 0.556], [8.209, 3.482, 4.389], [1.209, 5.337, 6.436], [4.328, 7.452, 4.614], [8.908, 9.996, 0.33], [5.483, 2.543, 5.915], [2.96, 3.162, 7.452], [2.883, 0.804, 2.581], [8.992, 9.081, 5.454]]}}, "structure_relaxed_by_dft": {"cubic_cell_side_angstrom": 10.434, "positions_angstrom": {"Al": [[6.285, 9.842, 8.981], [0.309, 1.65, 3.581], [8.012, 5.204, 8.509], [10.299, 7.927, 1.891], [4.426, 10.434, 4.892], [7.254, 1.034, 4.316], [9.088, 6.401, 4.36], [10.363, 3.458, 8.757], [1.342, 10.236, 5.736], [9.889, 4.946, 0.933], [6.146, 4.567, 0.448], [5.398, 3.156, 3.042], [8.371, 8.092, 8.225], [6.782, 8.495, 3.415], [3.939, 9.618, 0.066], [3.072, 0.008, 7.92], [3.628, 5.679, 9.451], [1.109, 7.41, 4.573]], "N": [[1.227, 3.15, 4.358], [8.117, 7.916, 4.582], [3.835, 4.036, 3.283], [3.811, 3.096, 5.91], [1.044, 3.676, 7.107], [6.546, 2.922, 4.557], [8.576, 3.446, 8.49], [8.045, 0.963, 0.85], [7.986, 8.71, 9.973], [8.742, 2.129, 3.418]], "O": [[6.163, 2.91, 7.295], [1.271, 9.94, 7.54], [5.747, 10.121, 0.341], [6.954, 7.655, 1.882], [0.358, 8.119, 9.316], [0.023, 6.93, 3.293], [0.06, 6.148, 5.569], [1.429, 6.336, 7.663], [9.162, 8.983, 7.045], [4.447, 5.196, 0.541], [7.237, 5.909, 10.183], [6.898, 5.838, 7.343], [10.081, 0.054, 9.741], [0.049, 1.807, 1.727], [5.983, 4.631, 2.194], [5.75, 0.883, 5.621], [0.031, 5.056, 9.651], [5.145, 8.89, 4.3], [4.538, 9.847, 8.69], [6.296, 3.276, 9.782], [2.33, 9.985, 9.67], [9.236, 6.535, 8.353], [3.934, 7.907, 0.397], [9.3, 6.674, 1.007], [0.272, 8.945, 5.066], [2.048, 6.403, 10.044], [9.403, 9.359, 1.731], [2.951, 1.714, 8.057], [2.433, 5.261, 5.387], [6.597, 8.347, 7.829], [3.999, 1.207, 3.703], [0.934, 2.581, 9.85], [8.4, 0.083, 5.123], [1.562, 0.388, 3.505], [2.759, 7.822, 4.628], [2.865, 6.229, 2.163], [3.121, 10.231, 6.038], [2.539, 2.079, 1.601], [9.18, 3.357, 5.696], [0.908, 4.236, 1.537], [8.658, 3.714, 1.114], [0.29, 1.222, 5.65], [8.391, 4.955, 3.802], [3.523, 10.12, 1.688], [4.911, 7.043, 6.046], [7.134, 0.893, 8.613], [6.733, 10.311, 2.959], [1.434, 8.264, 1.388], [3.288, 4.312, 8.469], [4.681, 6.684, 8.578], [5.806, 1.998, 1.837], [4.943, 6.552, 3.438]], "Si": [[2.595, 7.271, 0.974], [7.121, 2.521, 8.592], [8.84, 2.212, 1.691], [0.531, 6.53, 9.013], [5.729, 6.949, 7.433], [0.862, 9.642, 9.097], [1.235, 2.762, 0.972], [2.824, 3.807, 4.578], [6.472, 0.617, 1.454], [0.305, 2.848, 5.753], [4.313, 5.398, 2.347], [7.753, 7.296, 0.562], [8.202, 3.485, 4.379], [1.207, 5.334, 6.439], [4.33, 7.46, 4.615], [8.908, 10.001, 0.331], [5.481, 2.542, 5.917], [2.968, 3.157, 7.451], [2.889, 0.806, 2.575], [8.988, 9.086, 5.46]]}}, "run_times": ["melt and quench on the learned potential PET-MAD-S 1.6 (with VASP's single points, to correct its pressure), 6 runs (100 to 105 atoms): 4,700 to 5,050 s each on 4 vCPUs (AMD EPYC).", "r²SCAN+rVV10 relaxation in VASP, 6 runs (100 to 105 atoms): 164 to 371 s each on 16 vCPUs (AMD EPYC, Intel Xeon).", "r²SCAN response to a field in VASP, 4 runs (100 to 105 atoms): 470 to 1,379 s each on 16 vCPUs (AMD EPYC, Intel Xeon).", "r²SCAN+rVV10 force constants in VASP, 4 runs (100 to 105 atoms): 327 to 709 s each on 16 vCPUs (AMD EPYC, Intel Xeon).", "r²SCAN+rVV10 elastic constants in VASP, 6 runs (100 to 105 atoms): 540 to 923 s each on 16 vCPUs (AMD EPYC, Intel Xeon).", "HSE06 levels in VASP, 4 runs (100 to 105 atoms): 92 to 145 s each on 16 vCPUs (AMD EPYC, Intel Xeon).", "r²SCAN optical spectrum in VASP, 4 runs (100 to 105 atoms): 357 to 500 s each on 16 vCPUs (AMD EPYC, Intel Xeon)."]}